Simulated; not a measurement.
{"formula": "Sc4GeS3", "space_group": "I4/mmm", "property": "surface energy and work function", "of": {"face": "(1 0 1)", "terminations": ["ScS, with ScS at 1.19 Å and ScGe at 2.37 Å beneath it as cut", "ScS, with ScGe at 1.18 Å beneath it as cut"]}, "method": {"name": "r²SCAN on a slab", "program": "dft", "known_error": "In our r²SCAN tests, work functions were 0.2 eV too low on average and up to 0.7 (37 faces of 16 crystals), and five elements' mean surface energies within 21% of measurement; compounds' are untested."}, "notes": ["The surface stress is rough: in our test on one face of a metal, it went from 0.8 to 1.9 N/m with the mesh and the thickness.", "The cut breaks 16.0 Sc–S (2.64 to 2.67 Å) and 3.2 Sc–Ge (2.64 Å) bonds per nm², for the two new faces together.", "The slab's two sides differ, so its energy and stress are their means, and any pair of numbers is in the order of the terminations.", "The slab is bare and stoichiometric. A learned potential (PET-OMat) chose its cut and starting positions, from which r²SCAN relaxed it, with its middle held. A reconstruction may have been missed, and no other thickness was tried."], "structure": {"cell": {"a": 5.289, "c": 10.602}, "sites": [["Sc", "4c", 0, 0.5, 0], ["Sc", "4e", 0, 0, 0.2484], ["Ge", "2a", 0, 0, 0], ["S", "2b", 0, 0, 0.5], ["S", "4d", 0, 0.5, 0.25]], "relaxed_in": "r²SCAN", "starting_structure": "a calculated one from the Alexandria database", "slab": {"atoms": 24, "thickness_A": 14.2, "surface_cell": {"a": 5.29, "b": 6.49, "gamma": 114.1}}}, "values": {"mean_surface_energy_J_per_m2": 1.03, "work_function_eV": [2.59, 3.1], "mean_tensile_surface_stress_averaged_over_directions_N_per_m": 0.9, "outer_atoms_move_out_from_slab_middle_A": [{"S": 0.1, "Sc": -0.21}, {"Sc": -0.24, "S": 0.0}]}, "ground_state": {"method": "r²SCAN", "program": "dft", "energy_above_hull_meV_per_atom": 0, "magnetic_order": "none"}, "notes_on_the_results": {"notes": ["Another cut of this face gives 1.04 J/m²."]}, "run_times": {"this_property": ["The learned potential PET-OMat, first guess at the structure, which DFT may not use (8 atoms): 9 s on 4 vCPUs (AMD EPYC).", "The learned potential PET-OMat, screening and relaxations of candidate slabs, 3 runs (at most 112 atoms): from 19 s (1 face) to 2.2 min (12 faces) on 16 vCPUs (AMD EPYC), summing to 3.5 min.", "r²SCAN relaxation in a fixed cell, 4 runs (cell with vacuum): from 15 s (24 atoms, 49 k-points, 4 steps) to 64 s (48 atoms, 28 k-points, 5 steps) on 16 vCPUs (AMD EPYC), summing to 2.3 min.", "r²SCAN single point, 6 runs: from 24 s (24 atoms, 121 k-points, cell with vacuum) to 51 s (48 atoms, 55 k-points, cell with vacuum) on 16 vCPUs (AMD EPYC), summing to 3.6 min.", "r²SCAN single point, 2 runs (8 atoms): 52 s (1,573 k-points) and 54 s (1,694 k-points) on 4 vCPUs (AMD EPYC).", "Together these used 2.7 vCPU-hours.", "These runs were for 4 cuts of its faces together."]}}